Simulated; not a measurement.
{"film": "amorphous Ga–Zn oxide (Ga:Zn = 1:5)", "defect": "an oxygen vacancy", "method": "Plane-wave PAW DFT in VASP 6.6.1, with the potentials In_d, Ga_d_GW, Zn, O and H, at 450 eV, in a periodic amorphous cell of about 72 metal atoms, made self-consistent at the one k-point (¼, ¼, ¼). Each run begins with a rough one in PBEsol, which in a charged cell gives a BRMIX warning, as it starts from neutral atoms. Every run is a single point at a structure that r²SCAN relaxed in our DFT code, in a cell that a learned potential had quenched. A defect's structure is a minimum from a search about one site. It needn't be the lowest there, nor its charge the stable one. The cell has one defect for about 100 O, and a uniform background cancels any charge. Its O are matched to the perfect film's by the least movement, which also names any vacant site, and a distance from the defect is from the nearest of that site and its H. r²SCAN and LAK are meta-GGAs, and HSE06 is a screened hybrid. A quadrupole coupling, as NMR sees it, is C_Q = eQV_zz/h, where V_zz is the largest principal value in size of the electric field gradient at the nucleus, with the atoms at rest and no spin. η is that tensor's asymmetry, from 0 to 1, and near 1 the sign of C_Q means little. Q is 2.85783 for ²H, −25.58 for ¹⁷O, 772 for ¹¹⁵In, 107 for ⁷¹Ga and 122 for ⁶⁷Zn, in mb (Pyykkö, Mol. Phys. 116, 1328, 2018), the last good to 8%. The cores are frozen, so their polarisation is left out. The atoms described are any H, any hydroxyl's O, the nearest metal to any H on metal and, where electrons are trapped, the nearby metal or pair of metals whose spheres gain most s electrons in r²SCAN. Beside an H, those must also match the metals that hold the electrons in our DFT code. If that leaves no O or no metal, the most changed one is added, which is that within 4 Å whose 1s level the defect moves most, up or down. In, Ga and Zn count as bonded to O within 2.65, 2.35 and 2.5 Å, and to H within 2.45, 2.2 and 2.25, and H to O within 1.3.", "film's_making": "The film is modelled by 7 cubic, periodic and stoichiometric cells of 150 atoms, with no surface and no hydrogen of their own. A learned potential cooled each from a melt, at 30 K/ps from 1,900 to 700 K, at no pressure. Most compositions were cooled more slowly, but those like this one then tend to crystallise. 1 more of this film's cells was dropped for beginning to crystallise. r²SCAN relaxed the cells to zero pressure, though a cube keeps a shear stress of about 1 GPa, and aged them: it put a vacancy (neutral, and +2) or a proton at each O, or a hydride beside each metal atom, relaxed, undid that and relaxed again, and kept any form that was over 0.04 eV lower with no O–O or metal–metal bond. A wider search can still find lower ones. A sputtered or ALD film isn't made so, and its structure may differ.", "known_errors": "Against PySCF's r²SCAN with all electrons in 11 small molecules, the gradients at In, Ga and Zn were on average 10 to 12% too small with the usual potentials, and 2 to 4% with semicore ones, which free the next s and p shells. With either they were about 4% too small at O, and 3% too large at H. In four cells of amorphous InGaZnO₄, semicore potentials raised In's by 10%, Ga's by 9% and Zn's by 4%. No value here is corrected for that. In five defects' cells with the usual potentials, a cutoff of 600 eV or four k-points moved an element's in r²SCAN by under 1% on average. No larger cell was tried, and no second code has repeated a film.", "lab_check": "Against seven measured couplings of Zn, Ga and O in crystalline oxides and hydroxides, r²SCAN's median miss was 20%, which misses our bar of 15%, LAK's 20% and HSE06's 18%. r²SCAN's were 20 to 26% too small at three Ga, 43% at the one Zn, and up to 17% too large at three O. With semicore potentials, which we tried afterwards, its median miss was 18%. We found none at In or H, or in a film.", "series": "Quadrupole couplings: oxygen vacancies in amorphous Ga–Zn oxide (Ga:Zn = 1:5)", "cell": {"name": "cell 7, site 113", "atoms_with_no_defect": "Ga12 Zn60 O78", "side_Å": 12.29, "film's_density_g/cm³": 5.27}, "charge": "+2", "metals_about_the_vacant_site_in_the_perfect_film": "Zn5", "atoms_within_4_Å_of_the_defect_or_described_below,_by_their_numbers_in_this_cell,_xyz_in_Å": "the vacant site: 0.00 0.00 0.00; Zn 70: 0.96 1.00 -1.80; Zn 27: -2.10 0.76 -0.64; Zn 54: 0.73 -2.05 0.89; O 86: -0.53 2.06 -1.19; O 107: -0.35 -1.07 2.35; Zn 24: -0.79 0.92 2.35; O 105: -0.45 -2.53 -0.66; Zn 39: -0.50 -1.38 -2.28; O 79: 1.42 -0.92 -2.25; O 131: -2.42 1.43 0.98; O 116: -2.06 -0.15 -2.22; Zn 12: 0.28 3.08 0.29; O 113: 2.55 -1.43 1.17; Zn 49: 3.19 0.06 0.10; O 119: 0.50 2.37 2.12; O 126: 2.73 1.49 -1.16; Zn 52: -2.02 -2.01 2.20", "about_this_form": ["The perfect film here is a lower form of the cell, to which the search for this defect led.", "The film doesn't go back once this defect is undone, so its changes include a lasting rearrangement."], "nuclei": [{"nucleus": "¹⁷O of atom 116", "is": "the most changed O within 4 Å", "neighbours_(and_how_many_O_each_metal_has)": "Zn at 1.82 Å (3 O), Zn at 1.98 Å (4 O), Zn at 2.03 Å (4 O), Zn at 2.03 Å (4 O)", "from_the_defect_Å": 3.03, "in_the_perfect_film": "Zn at 1.96 Å (4 O), Zn at 1.97 Å (4 O), Zn at 1.97 Å (4 O), Zn at 2.00 Å (4 O)", "moved_from_there_Å": 0.12, "in_the_perfect_film_in_r²SCAN": {"C_Q_MHz": -3.42, "η": 0.25}, "C_Q_MHz": {"r²SCAN": 3.19, "LAK": 3.04, "HSE06": 3.27}, "η": {"r²SCAN": 0.22, "LAK": 0.21, "HSE06": 0.23}}, {"nucleus": "⁶⁷Zn of atom 27", "is": "the most changed metal within 4 Å", "neighbours": "O at 1.79, 1.82 and 2.11 Å; nearest metal Zn at 3.02 Å", "from_the_defect_Å": 2.32, "in_the_perfect_film": "O at 1.87, 1.97, 2.00 and 2.06 Å; nearest metal Zn at 2.80 Å", "moved_from_there_Å": 0.32, "in_the_perfect_film_in_r²SCAN": {"C_Q_MHz": -24.8, "η": 0.64}, "C_Q_MHz": {"r²SCAN": -53.6, "LAK": -53.1, "HSE06": -57.6}, "η": {"r²SCAN": 0.81, "LAK": 0.83, "HSE06": 0.74}}], "other_atoms_within_4_Å": {"columns": "the atom (and its neighbours), its distance from the defect in Å, C_Q in MHz in the perfect film in r²SCAN, the same here in r²SCAN, LAK and HSE06, and η here in r²SCAN", "rows": ["Zn 70 (4 O) 2.27 27.1 13.7 13.9 -14.1 0.96", "Zn 54 (4 O, was 5 O) 2.35 -14.5 -15.4 -15.8 -16.4 0.95", "O 86 (GaZn3) 2.44 -2.97 -3.55 -3.47 -3.63 0.52", "O 107 (GaZn3) 2.61 -4.15 -2.72 -2.69 -2.79 0.70", "Zn 24 (4 O) 2.65 36.5 26.2 26.7 26.5 0.65", "O 105 (Zn4) 2.65 -2.96 -3.08 -2.93 -3.14 0.56", "Zn 39 (4 O) 2.71 30.2 30.8 31.5 31.0 0.16", "O 79 (Zn4) 2.81 -3.20 -4.36 -4.24 -4.49 0.20", "O 131 (Zn4) 2.97 3.08 2.81 2.73 2.85 0.81", "Zn 12 (4 O) 3.11 20.8 13.0 13.3 13.1 0.64", "O 113 (Zn4) 3.15 -3.03 -2.80 -2.73 -2.84 0.52", "Zn 49 (4 O) 3.19 35.9 31.1 31.6 31.3 0.32", "O 119 (Zn4) 3.22 -0.85 1.18 1.21 1.14 0.89", "O 126 (Zn4) 3.32 2.79 3.27 3.12 3.37 0.37", "Zn 52 (3 O, was 4 O) 3.60 -16.4 52.1 53.1 53.2 0.33"]}, "run_times": ["r²SCAN ground state, with core levels and field gradients, in VASP, 2 runs (149 to 150 atoms): 416 to 449 s each on 16 vCPUs (AMD EPYC).", "LAK ground state, with core levels and field gradients, in VASP (149 atoms): 481 s on 16 vCPUs (Intel Xeon).", "HSE06 ground state, with core levels and field gradients, in VASP (149 atoms): 2,385 s on 16 vCPUs (AMD EPYC)."]}